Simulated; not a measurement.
{"formula": "LaRhIrSnP", "space_group": "P4/nmm", "property": "orbital make-up of the electronic states", "method": {"name": "r²SCAN, with Löwdin's projections of the states", "program": "our DFT code", "known_error": "In our tests on 61 crystals, our DFT code and VASP agreed within 0.05 eV on a centre and 1 point on a share nine times in ten, but another choice of orbitals often changes a share by 10 to 60% of itself, and typically moves a centre by 0.1 eV, or by 0.3 for an early metal's d and 0.7 for a metal's p."}, "notes": ["Our DFT code projects the states on free atoms' orbitals, made orthogonal by Löwdin's method, and our own script averages over energy, so counts and shares are approximate.", "A shell's centre is the mean energy of the middle 80% of its filled states, over all its element's atoms, and its marks are the means around their 10% and 90% points. Its count includes its share of the bonds, so a formally empty shell has one too.", "Energies are from the Fermi level, and states are counted down to −12 eV, or −17 for La 5d, Sn 5s, Sn 5p and P 3p. A shell may have gaps between its marks, so its centre is a mean and needn't be a level. Weight in a distant band can pull a mark far out, and the centre too.", "Densities of states are of both spins, and are converged to about 5%, except beside narrow peaks and in dips. Those at the Fermi level are averaged over about 0.1 eV, so beside a steep edge they take in its tail.", "The rest of the states lies in shells that aren't named, such as most elements' outer s, or in no orbital, as between the atoms. Most metals' empty p shells aren't projected on, so their neighbours' counts and shares take in part of that weight.", "The d shell of La is wide enough to take in part of the neighbours' states, so its weight in the filled states and at the Fermi level can be too high.", "The f shell of La is empty in the free atom, so its count is mixed in from other states, and its weight in the filled states and at the Fermi level depends much on the projection.", "These states are calculated without spin–orbit coupling, which would split Ir 5d and Sn 5p."], "values": {"filled_shells": {"La 5d": {"electrons_per_atom": 2.1, "centre_eV": -2.78, "lower_mark_eV": null, "upper_mark_eV": -0.4}, "La 4f": {"electrons_per_atom": 0.2, "centre_eV": -1.92, "lower_mark_eV": -5.4, "upper_mark_eV": -0.4}, "Rh 4d": {"electrons_per_atom": 8.3, "centre_eV": -3.03, "lower_mark_eV": -5.5, "upper_mark_eV": -1.2}, "Ir 5d": {"electrons_per_atom": 8.1, "centre_eV": -2.56, "lower_mark_eV": -4.5, "upper_mark_eV": -1.1}, "Sn 5s": {"electrons_per_atom": 1.3, "centre_eV": -8.06, "lower_mark_eV": -9.3, "upper_mark_eV": -3.2}, "Sn 5p": {"electrons_per_atom": 2.7, "centre_eV": -3.33, "lower_mark_eV": -5.3, "upper_mark_eV": -0.8}, "P 3p": {"electrons_per_atom": 3.5, "centre_eV": -4.04, "lower_mark_eV": -6.2, "upper_mark_eV": -0.9}}, "states_at_the_fermi_level_per_eV_per_atom": 0.36, "mean_states_per_eV_per_atom_in_ranges_from_the_fermi_level": {"−1.5 to 0 eV": 0.66, "−0.3 to 0 eV": 0.36, "0 to 0.3 eV": 0.36, "0 to 1.5 eV": 0.4}, "shares_at_the_fermi_level_percent": {"La 5d": 29, "Ir 5d": 18, "Sn 5p": 15, "Rh 4d": 13, "P 3p": 12, "La 4f": 3, "Sn 5s": 2, "the rest": 8}, "states_at_the_fermi_level_per_eV_per_atom_of_its_element": {"La 5d": 0.52, "La 4f": 0.059, "Rh 4d": 0.23, "Ir 5d": 0.33, "Sn 5s": 0.029, "Sn 5p": 0.26, "P 3p": 0.21}}, "structure": {"origin_choice": 2, "cell": {"a": 4.408, "c": 10.089}, "sites": [["La", "2c", 0.25, 0.25, 0.2748], ["Rh", "2c", 0.25, 0.25, 0.591], ["Ir", "2a", 0.75, 0.25, 0], ["Sn", "2c", 0.25, 0.25, 0.8573], ["P", "2b", 0.75, 0.25, 0.5]], "relaxed_in": "r²SCAN", "starting_structure": "a calculated one from the Open Quantum Materials Database"}, "ground_state": {"method": "r²SCAN", "program": "our DFT code", "energy_above_hull_meV_per_atom": 59, "magnetic_order": "none"}, "notes_on_the_results": {"notes": ["Part of La 5d lies far down, among the s bands, which pull its lower mark down to −8.1 eV, so that isn't given as a value.", "Within 1.5 eV of the Fermi level the density of states, per eV and atom and averaged over about 0.1 eV, is highest (0.93) at −0.95 eV. Within 1.5 eV of the Fermi level it is lowest (0.34) at +1.35 eV."]}, "run_times": {"this_property": ["Our DFT code, r²SCAN single point with density of states (10 atoms, 256 k-points, 1,575-point k-mesh for the density of states): 48 s on 16 vCPUs (Intel Xeon)."]}}